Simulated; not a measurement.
{"formula": "NbP", "space_group": "P-6m2", "property": "surface energy and work function", "of": {"face": "(1 0 -1 0)", "terminations": ["Nb, with P at 0.96 Å beneath it as cut", "P, with Nb at 0.96 Å beneath it as cut"]}, "method": {"name": "r²SCAN on a slab", "program": "dft", "known_error": "In our r²SCAN tests, work functions were 0.2 eV too low on average and up to 0.7 (37 faces of 16 crystals), and five elements' mean surface energies within 21% of measurement; compounds' are untested."}, "notes": ["The surface stress is rough: in our test on one face of a metal, it went from 0.8 to 1.9 N/m with the mesh and the thickness.", "The cut breaks 18.0 Nb–Nb (3.33 Å) and 18.0 Nb–P (2.54 Å) bonds per nm², for the two new faces together.", "The slab's two sides differ, so its energy and stress are their means, and any pair of numbers is in the order of the terminations.", "The slab is bare and stoichiometric. A learned potential (PET-OMat) chose its cut and starting positions, from which r²SCAN relaxed it, with its middle held. A reconstruction may have been missed, and no other thickness was tried."], "caution": "The crystal's structure or ground state is in some doubt; see the notes after the results.", "values": {"mean_surface_energy_J_per_m2": 2.44, "work_function_eV": [4.13, 5.57], "mean_tensile_surface_stress_averaged_over_directions_N_per_m": 1.7, "outer_atoms_move_out_from_slab_middle_A": [{"Nb": -0.11}, {"P": -0.02}]}, "structure": {"cell": {"a": 3.334, "c": 3.327}, "sites": [["Nb", "1a", 0, 0, 0], ["P", "1d", "1/3", "2/3", 0.5]], "relaxed_in": "r²SCAN", "starting_structure": "a calculated one from the Open Quantum Materials Database", "slab": {"atoms": 10, "thickness_A": 14.4, "surface_cell": {"a": 3.33, "b": 3.33, "gamma": 90.0}}}, "ground_state": {"method": "r²SCAN", "program": "dft", "energy_above_hull_meV_per_atom": 11, "magnetic_order": "none"}, "notes_on_the_results": {"notes": ["The remaining notes are on the crystal's structure and ground state.", "The crystal lies 11 meV per atom above another structure of this formula, one from the Materials Project in space group I4_1md."]}, "run_times": {"this_property": ["The learned potential PET-OMat, first guess at the structure, which DFT may not use (2 atoms): 9 s on 4 vCPUs (AMD EPYC).", "The learned potential PET-OMat, screening and relaxations of candidate slabs, 3 runs (at most 112 atoms): from 19 s (1 face) to 73 s (12 faces) on 16 vCPUs, summing to 2.0 min.", "r²SCAN relaxation in a fixed cell, 4 runs (cell with vacuum, 5 steps): from 11 s (10 atoms, 121 k-points) to 31 s (20 atoms, 77 k-points) on 16 vCPUs (AMD EPYC), summing to 77 s.", "r²SCAN single point, 2 runs (cell with vacuum): 23 s (14 atoms, 289 k-points) and 42 s (20 atoms, 170 k-points) on 16 vCPUs (AMD EPYC).", "r²SCAN single point, 6 runs: from 11 s (2 atoms, 5,780 k-points) to 91 s (2 atoms, 8,670 k-points) on 4 vCPUs (AMD EPYC), summing to 3.8 min.", "Together these used 86 vCPU-minutes.", "These runs were for 4 cuts of its faces together."]}}